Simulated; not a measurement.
{"material": "amorphous Lu₀.₇Al₀.₃O₁.₅ on GaN", "family": "amorphous insulators on GaN and silicon carbide", "design": {"channel": "GaN", "host": "Lu", "guest": "Al", "share": 0.3, "nitrogen": 0}, "what": "one periodic stack of amorphous Lu₀.₇Al₀.₃O₁.₅ and GaN(0001), with two interfaces", "formula": "Al13Ga120Lu31H18N120O75", "method": "Quenched from the melt with the learned potential PET-MAD, and partly relaxed in r²SCAN with the channel's inner planes held. The barriers use this stack's line-up, HSE06 edges for the channel, and dielectric-dependent PBE0 edges for the vibrating glass. The channel is two mirrored halves, whose backs are capped with hydrogen and face each other across a gap.", "check_against_measurements": {"summary": "Barriers for holes were compared with 18 photoemission values from three groups, mostly of simple oxides on GaN. A change of insulator within one group's values was 0.63 eV off, against 1.03 eV for predicting no change, but among the metal oxides alone it was hardly better than predicting no change. Barriers for electrons failed the same check (1.6 eV off, no better than no change), and oxynitrides, the interface's own dipole and the other properties are unchecked.", "properties": {"barrier for holes": {"bar": "missed, with an error in a change of 0.63 eV, where 0.5 was allowed and predicting no change gives 1.03", "least_change_taken_as_resolved": "0.65 eV"}}, "failed": {"barrier for electrons": "an error in a change of 1.63 eV, against a bar of 0.50 and 1.60 for predicting no change"}}, "known_limit": "Against 12 measured cases on GaN and SiC, ten of this method's conduction edges were within about 0.8 eV, as often high as low. MgO's was about 3 eV too low, and that of an oxide of Al and Ti 1.5 eV too high. So a change in the barrier for electrons between insulators was no better than predicting none.", "caveats": ["By our own rule, a cell is partly crystallised if its cations' strongest Bragg peak is over half a perfect crystal's. Glassy ones have 0.15 to 0.4 of it, and some lie between.", "The hybrid's gaps of these glasses can miss those of real films by about 2 eV either way. Silica's is 9.9 eV against a measured 8.9 (Afanas'ev and Stesmans, 2000), and MgO's barriers on GaN are 2.3 eV for holes and 0.1 for electrons, against a measured 1.2 and 2.8 (Supardan and colleagues, 2019)."], "quench_ps": 13.8, "partly_crystallised": false, "strongest_bragg_peak_of_the_cations": 0.245, "barriers_ev": {"electrons": 1.741, "holes": 1.242}, "r2scan_gap_at_one_k_point_ev": 2.383, "largest_force_left_ev_angstrom": 0.219, "structure_from_learned_potential": {"lattice_angstrom": [[9.567, 5.524, 0.0], [-9.567, 5.524, 0.0], [0.0, 0.0, 45.722]], "sites_fractional": [["Ga", 0.004, 0.4995, 0.6164], ["Ga", 0.1699, 0.8318, 0.612], ["Ga", 0.0106, 0.0063, 0.6143], ["Ga", 0.1721, 0.3383, 0.6119], ["Ga", 0.3391, 0.6716, 0.6118], ["Ga", 0.3352, 0.1707, 0.6156], ["Ga", 0.5092, 0.5067, 0.6107], ["Ga", 0.6714, 0.8355, 0.6129], ["Ga", 0.5011, 0.0054, 0.6121], ["Ga", 0.6793, 0.3392, 0.6158], ["Ga", 0.8345, 0.6645, 0.612], ["Ga", 0.8309, 0.1588, 0.6139], ["N", 0.1683, 0.6637, 0.5995], ["N", 0.3325, 0.0039, 0.5993], ["N", 0.1732, 0.1718, 0.5994], ["N", 0.3392, 0.5048, 0.5981], ["N", 0.5057, 0.8387, 0.5996], ["N", 0.5071, 0.3347, 0.6016], ["N", 0.6729, 0.6729, 0.5976], ["N", 0.8403, 0.9988, 0.5996], ["N", 0.671, 0.1706, 0.5995], ["N", 0.8416, 0.5008, 0.5996], ["N", 0.0026, 0.8349, 0.6005], ["N", 0.9995, 0.3311, 0.6011], ["Ga", 0.1659, 0.6653, 0.5567], ["Ga", 0.3331, 0.001, 0.5567], ["Ga", 0.1677, 0.167, 0.5567], ["Ga", 0.3339, 0.5006, 0.556], ["Ga", 0.501, 0.8341, 0.5565], ["Ga", 0.5011, 0.3325, 0.5576], ["Ga", 0.6676, 0.668, 0.5558], ["Ga", 0.8345, 1.0, 0.5568], ["Ga", 0.6677, 0.1679, 0.557], ["Ga", 0.8345, 0.4993, 0.5571], ["Ga", 1.0, 0.8338, 0.5571], ["Ga", 0.9994, 0.3333, 0.5575], ["N", 0.0, 0.5, 0.5429], ["N", 0.1667, 0.8333, 0.5429], ["N", 0.0, 0.0, 0.5429], ["N", 0.1667, 0.3333, 0.5429], ["N", 0.3333, 0.6667, 0.5429], ["N", 0.3333, 0.1667, 0.5429], ["N", 0.5, 0.5, 0.5429], ["N", 0.6667, 0.8333, 0.5429], ["N", 0.5, 0.0, 0.5429], ["N", 0.6667, 0.3333, 0.5429], ["N", 0.8333, 0.6667, 0.5429], ["N", 0.8333, 0.1667, 0.5429], ["Ga", 0.0, 0.5, 0.5], ["Ga", 0.1667, 0.8333, 0.5], ["Ga", 0.0, 0.0, 0.5], ["Ga", 0.1667, 0.3333, 0.5], ["Ga", 0.3333, 0.6667, 0.5], ["Ga", 0.3333, 0.1667, 0.5], ["Ga", 0.5, 0.5, 0.5], ["Ga", 0.6667, 0.8333, 0.5], ["Ga", 0.5, 0.0, 0.5], ["Ga", 0.6667, 0.3333, 0.5], ["Ga", 0.8333, 0.6667, 0.5], ["Ga", 0.8333, 0.1667, 0.5], ["N", 0.1667, 0.6667, 0.486], ["N", 0.3333, 1.0, 0.486], ["N", 0.1667, 0.1667, 0.486], ["N", 0.3333, 0.5, 0.486], ["N", 0.5, 0.8333, 0.486], ["N", 0.5, 0.3333, 0.486], ["N", 0.6667, 0.6667, 0.486], ["N", 0.8333, 1.0, 0.486], ["N", 0.6667, 0.1667, 0.486], ["N", 0.8333, 0.5, 0.486], ["N", 0.0, 0.8333, 0.486], ["N", 1.0, 0.3333, 0.486], ["Ga", 0.1667, 0.6667, 0.4432], ["Ga", 0.3333, 1.0, 0.4432], ["Ga", 0.1667, 0.1667, 0.4432], ["Ga", 0.3333, 0.5, 0.4432], ["Ga", 0.5, 0.8333, 0.4432], ["Ga", 0.5, 0.3333, 0.4432], ["Ga", 0.6667, 0.6667, 0.4432], ["Ga", 0.8333, 1.0, 0.4432], ["Ga", 0.6667, 0.1667, 0.4432], ["Ga", 0.8333, 0.5, 0.4432], ["Ga", 0.0, 0.8333, 0.4432], ["Ga", 1.0, 0.3333, 0.4432], ["N", 0.0, 0.5, 0.4292], ["N", 0.1667, 0.8333, 0.4292], ["N", 0.0, 0.0, 0.4292], ["N", 0.1667, 0.3333, 0.4292], ["N", 0.3333, 0.6667, 0.4292], ["N", 0.3333, 0.1667, 0.4292], ["N", 0.5, 0.5, 0.4292], ["N", 0.6667, 0.8333, 0.4292], ["N", 0.5, 0.0, 0.4292], ["N", 0.6667, 0.3333, 0.4292], ["N", 0.8333, 0.6667, 0.4292], ["N", 0.8333, 0.1667, 0.4292], ["Ga", 0.0, 0.5, 0.3864], ["Ga", 0.1667, 0.8333, 0.3864], ["Ga", 0.0, 0.0, 0.3864], ["Ga", 0.1667, 0.3333, 0.3864], ["Ga", 0.3333, 0.6667, 0.3864], ["Ga", 0.3333, 0.1667, 0.3864], ["Ga", 0.5, 0.5, 0.3864], ["Ga", 0.6667, 0.8333, 0.3864], ["Ga", 0.5, 0.0, 0.3864], ["Ga", 0.6667, 0.3333, 0.3864], ["Ga", 0.8333, 0.6667, 0.3864], ["Ga", 0.8333, 0.1667, 0.3864], ["N", 0.1667, 0.6667, 0.3724], ["N", 0.3333, 1.0, 0.3724], ["N", 0.1667, 0.1667, 0.3724], ["N", 0.3333, 0.5, 0.3724], ["N", 0.5, 0.8333, 0.3724], ["N", 0.5, 0.3333, 0.3724], ["N", 0.6667, 0.6667, 0.3724], ["N", 0.8333, 1.0, 0.3724], ["N", 0.6667, 0.1667, 0.3724], ["N", 0.8333, 0.5, 0.3724], ["N", 0.0, 0.8333, 0.3724], ["N", 1.0, 0.3333, 0.3724], ["H", 0.3333, 1.0, 0.3501], ["H", 0.1667, 0.1667, 0.3501], ["H", 0.3333, 0.5, 0.3501], ["H", 0.5, 0.8333, 0.3501], ["H", 0.6667, 0.6667, 0.3501], ["H", 0.6667, 0.1667, 0.3501], ["H", 0.8333, 0.5, 0.3501], ["H", 0.0, 0.8333, 0.3501], ["H", 1.0, 0.3333, 0.3501], ["Ga", 0.9962, 0.5037, 0.9967], ["Ga", 0.1657, 0.8363, 0.0073], ["Ga", 0.0023, 0.0084, 0.998], ["Ga", 0.1654, 0.3352, 0.0072], ["Ga", 0.332, 0.6673, 0.9977], ["Ga", 0.3404, 0.1729, 0.0023], ["Ga", 0.499, 0.5022, 0.9999], ["Ga", 0.6629, 0.8342, 0.9993], ["Ga", 0.4986, 0.0001, 0.999], ["Ga", 0.6678, 0.3422, 0.0023], ["Ga", 0.8294, 0.6675, 0.0009], ["Ga", 0.8325, 0.1751, 0.998], ["N", 0.1647, 0.6671, 0.0125], ["N", 0.3336, 0.0013, 0.0152], ["N", 0.169, 0.1696, 0.0147], ["N", 0.3312, 0.5032, 0.0145], ["N", 0.4955, 0.8326, 0.0135], ["N", 0.5011, 0.3406, 0.016], ["N", 0.6645, 0.6698, 0.0145], ["N", 0.833, 0.0051, 0.0125], ["N", 0.6642, 0.1692, 0.0135], ["N", 0.8381, 0.506, 0.0152], ["N", 0.9988, 0.8392, 0.0132], ["N", 0.0001, 0.3403, 0.0134], ["Ga", 0.1664, 0.6643, 0.0567], ["Ga", 0.3355, 0.0013, 0.058], ["Ga", 0.1666, 0.1654, 0.0578], ["Ga", 0.3352, 0.5021, 0.0575], ["Ga", 0.4997, 0.8333, 0.0562], ["Ga", 0.5009, 0.3352, 0.0577], ["Ga", 0.6662, 0.6672, 0.0568], ["Ga", 0.8328, 0.0006, 0.0557], ["Ga", 0.6664, 0.1666, 0.0564], ["Ga", 0.8344, 0.5008, 0.0571], ["Ga", 0.9979, 0.834, 0.0573], ["Ga", 0.9977, 0.334, 0.0571], ["N", 0.0, 0.5, 0.0708], ["N", 0.1667, 0.8333, 0.0708], ["N", 0.0, 0.0, 0.0708], ["N", 0.1667, 0.3333, 0.0708], ["N", 0.3333, 0.6667, 0.0708], ["N", 0.3333, 0.1667, 0.0708], ["N", 0.5, 0.5, 0.0708], ["N", 0.6667, 0.8333, 0.0708], ["N", 0.5, 0.0, 0.0708], ["N", 0.6667, 0.3333, 0.0708], ["N", 0.8333, 0.6667, 0.0708], ["N", 0.8333, 0.1667, 0.0708], ["Ga", 0.0, 0.5, 0.1136], ["Ga", 0.1667, 0.8333, 0.1136], ["Ga", 0.0, 0.0, 0.1136], ["Ga", 0.1667, 0.3333, 0.1136], ["Ga", 0.3333, 0.6667, 0.1136], ["Ga", 0.3333, 0.1667, 0.1136], ["Ga", 0.5, 0.5, 0.1136], ["Ga", 0.6667, 0.8333, 0.1136], ["Ga", 0.5, 0.0, 0.1136], ["Ga", 0.6667, 0.3333, 0.1136], ["Ga", 0.8333, 0.6667, 0.1136], ["Ga", 0.8333, 0.1667, 0.1136], ["N", 0.1667, 0.6667, 0.1276], ["N", 0.3333, 1.0, 0.1276], ["N", 0.1667, 0.1667, 0.1276], ["N", 0.3333, 0.5, 0.1276], ["N", 0.5, 0.8333, 0.1276], ["N", 0.5, 0.3333, 0.1276], ["N", 0.6667, 0.6667, 0.1276], ["N", 0.8333, 1.0, 0.1276], ["N", 0.6667, 0.1667, 0.1276], ["N", 0.8333, 0.5, 0.1276], ["N", 0.0, 0.8333, 0.1276], ["N", 1.0, 0.3333, 0.1276], ["Ga", 0.1667, 0.6667, 0.1704], ["Ga", 0.3333, 1.0, 0.1704], ["Ga", 0.1667, 0.1667, 0.1704], ["Ga", 0.3333, 0.5, 0.1704], ["Ga", 0.5, 0.8333, 0.1704], ["Ga", 0.5, 0.3333, 0.1704], ["Ga", 0.6667, 0.6667, 0.1704], ["Ga", 0.8333, 1.0, 0.1704], ["Ga", 0.6667, 0.1667, 0.1704], ["Ga", 0.8333, 0.5, 0.1704], ["Ga", 0.0, 0.8333, 0.1704], ["Ga", 1.0, 0.3333, 0.1704], ["N", 0.0, 0.5, 0.1844], ["N", 0.1667, 0.8333, 0.1844], ["N", 0.0, 0.0, 0.1844], ["N", 0.1667, 0.3333, 0.1844], ["N", 0.3333, 0.6667, 0.1844], ["N", 0.3333, 0.1667, 0.1844], ["N", 0.5, 0.5, 0.1844], ["N", 0.6667, 0.8333, 0.1844], ["N", 0.5, 0.0, 0.1844], ["N", 0.6667, 0.3333, 0.1844], ["N", 0.8333, 0.6667, 0.1844], ["N", 0.8333, 0.1667, 0.1844], ["Ga", 0.0, 0.5, 0.2272], ["Ga", 0.1667, 0.8333, 0.2272], ["Ga", 0.0, 0.0, 0.2272], ["Ga", 0.1667, 0.3333, 0.2272], ["Ga", 0.3333, 0.6667, 0.2272], ["Ga", 0.3333, 0.1667, 0.2272], ["Ga", 0.5, 0.5, 0.2272], ["Ga", 0.6667, 0.8333, 0.2272], ["Ga", 0.5, 0.0, 0.2272], ["Ga", 0.6667, 0.3333, 0.2272], ["Ga", 0.8333, 0.6667, 0.2272], ["Ga", 0.8333, 0.1667, 0.2272], ["N", 0.1667, 0.6667, 0.2412], ["N", 0.3333, 1.0, 0.2412], ["N", 0.1667, 0.1667, 0.2412], ["N", 0.3333, 0.5, 0.2412], ["N", 0.5, 0.8333, 0.2412], ["N", 0.5, 0.3333, 0.2412], ["N", 0.6667, 0.6667, 0.2412], ["N", 0.8333, 1.0, 0.2412], ["N", 0.6667, 0.1667, 0.2412], ["N", 0.8333, 0.5, 0.2412], ["N", 0.0, 0.8333, 0.2412], ["N", 1.0, 0.3333, 0.2412], ["H", 0.3333, 1.0, 0.2635], ["H", 0.1667, 0.1667, 0.2635], ["H", 0.3333, 0.5, 0.2635], ["H", 0.5, 0.8333, 0.2635], ["H", 0.6667, 0.6667, 0.2635], ["H", 0.6667, 0.1667, 0.2635], ["H", 0.8333, 0.5, 0.2635], ["H", 0.0, 0.8333, 0.2635], ["H", 1.0, 0.3333, 0.2635], ["O", 0.0433, 0.4959, 0.8835], ["Lu", 0.1871, 0.2488, 0.6884], ["Lu", 0.3563, 0.9009, 0.7444], ["Lu", 0.1761, 0.1241, 0.7581], ["Lu", 0.7753, 0.5129, 0.6895], ["O", 0.1868, 0.7645, 0.7745], ["O", 0.568, 0.8873, 0.839], ["O", 0.7583, 0.3521, 0.9137], ["Lu", 0.225, 0.1689, 0.9336], ["O", 0.928, 0.9622, 0.8526], ["O", 0.0079, 0.4957, 0.658], ["Lu", 0.8055, 0.9863, 0.7549], ["O", 0.6688, 0.7216, 0.8594], ["O", 0.6735, 0.3719, 0.9632], ["Lu", 0.9375, 0.8107, 0.8835], ["Al", 0.2511, 0.2409, 0.8258], ["Lu", 0.6634, 0.253, 0.744], ["O", 0.3147, 0.286, 0.7907], ["O", 0.1134, 0.7996, 0.8646], ["Lu", 0.6629, 0.6611, 0.9323], ["O", 0.7674, 0.4491, 0.7706], ["O", 0.6563, 0.8333, 0.9591], ["O", 0.486, 0.9939, 0.9591], ["O", 0.459, 0.6366, 0.9098], ["O", 0.4755, 0.8298, 0.7732], ["Al", 0.6793, 0.6801, 0.669], ["O", 0.882, 0.4337, 0.7167], ["O", 0.4787, 0.5164, 0.9609], ["O", 0.212, 0.076, 0.8388], ["O", 0.8047, 0.112, 0.6532], ["O", 0.8409, 0.6111, 0.9078], ["Lu", 0.934, 0.2579, 0.7942], ["O", 0.314, 0.2548, 0.7246], ["Lu", 0.5109, 0.699, 0.7357], ["O", 0.9307, 0.1629, 0.8989], ["O", 0.9849, 0.1978, 0.6997], ["O", 0.5871, 0.35, 0.7104], ["O", 0.067, 0.2018, 0.8237], ["Lu", 0.2947, 0.0134, 0.8751], ["O", 0.0546, 0.9528, 0.7919], ["Lu", 0.5491, 0.1902, 0.9371], ["O", 0.8172, 0.6522, 0.9614], ["Lu", 0.4968, 0.5147, 0.8688], ["Al", 0.0933, 0.6256, 0.8577], ["Al", 0.97, 0.0162, 0.8152], ["O", 0.3972, 0.1629, 0.9071], ["O", 0.7748, 0.6141, 0.6496], ["O", 0.8499, 0.2015, 0.9586], ["O", 0.3746, 0.9601, 0.8302], ["Lu", 0.728, 0.9329, 0.8729], ["O", 0.0279, 0.0451, 0.9589], ["O", 0.3777, 0.8725, 0.8882], ["Lu", 0.274, 0.6336, 0.7929], ["Lu", 0.8308, 0.0209, 0.9376], ["O", 0.8773, 0.69, 0.747], ["O", 0.6764, 0.8302, 0.655], ["O", 0.2578, 0.6783, 0.8394], ["Al", 0.3598, 0.5244, 0.6638], ["O", 0.3448, 0.6695, 0.6534], ["O", 0.8052, 0.854, 0.9089], ["O", 0.4359, 0.5657, 0.8129], ["O", 0.296, 0.3347, 0.8587], ["Lu", 0.5837, 0.0428, 0.8019], ["Lu", 0.5626, 0.9271, 0.6824], ["Al", 0.3504, 0.5238, 0.9385], ["Lu", 0.8687, 0.2866, 0.682], ["O", 0.6494, 0.4335, 0.856], ["O", 0.4882, 0.013, 0.6515], ["O", 0.3906, 0.7768, 0.7101], ["O", 0.7052, 0.338, 0.6569], ["O", 0.0105, 0.1537, 0.7642], ["O", 0.2055, 0.3583, 0.9305], ["Lu", 0.7775, 0.457, 0.8194], ["Lu", 0.1493, 0.8525, 0.8154], ["O", 0.7528, 0.2443, 0.8174], ["O", 0.5383, 0.4871, 0.7555], ["O", 0.3557, 0.0143, 0.7059], ["O", 0.1695, 0.8131, 0.6522], ["O", 0.8026, 0.9812, 0.8037], ["Lu", 0.8722, 0.989, 0.6814], ["Lu", 0.1827, 0.9677, 0.6797], ["O", 0.725, 0.6149, 0.8056], ["O", 0.858, 0.7826, 0.6896], ["O", 0.6524, 0.9885, 0.9095], ["O", 0.7519, 0.1393, 0.7647], ["Al", 0.9646, 0.8052, 0.7194], ["O", 0.3263, 0.17, 0.6575], ["Lu", 0.1804, 0.6713, 0.6799], ["O", 0.9739, 0.5039, 0.9564], ["Al", 0.474, 0.4209, 0.7185], ["O", 0.1149, 0.0185, 0.8983], ["O", 0.5688, 0.4665, 0.9075], ["O", 0.3501, 0.4721, 0.7], ["Al", 0.3993, 0.8389, 0.8517], ["O", 0.9877, 0.612, 0.8265], ["Al", 0.4069, 0.4628, 0.7811], ["Lu", 0.9709, 0.3602, 0.9192], ["O", 0.3332, 0.5397, 0.7595], ["O", 0.0483, 0.0352, 0.6549], ["O", 0.6968, 0.9037, 0.7138], ["Al", 0.7201, 0.6043, 0.7674], ["O", 0.0598, 0.4672, 0.782], ["O", 0.4803, 0.0947, 0.7671], ["O", 0.6593, 0.1392, 0.7028], ["O", 0.0628, 0.9895, 0.7188], ["Al", 0.8243, 0.5088, 0.9434], ["Lu", 0.9847, 0.5709, 0.7541], ["Lu", 0.5101, 0.1814, 0.6789], ["O", 0.687, 0.7573, 0.7646], ["Al", 0.7059, 0.4505, 0.8917], ["O", 0.088, 0.7494, 0.7112], ["Lu", 0.0833, 0.1656, 0.8726], ["Lu", 0.4646, 0.8355, 0.9275], ["O", 0.318, 0.6477, 0.9577], ["Lu", 0.6415, 0.7513, 0.813], ["O", 0.6162, 0.5914, 0.7033], ["O", 0.5152, 0.5473, 0.6501], ["O", 0.3677, 0.1753, 0.9636], ["O", 0.2085, 0.3738, 0.6514]]}, "structure_after_r2scan": {"lattice_angstrom": [[9.567, 5.524, 0.0], [-9.567, 5.524, 0.0], [0.0, 0.0, 45.722]], "sites_fractional": [["Ga", 0.0014, 0.4944, 0.6147], ["Ga", 0.1657, 0.8272, 0.6139], ["Ga", 0.0063, 0.002, 0.6157], ["Ga", 0.1679, 0.3345, 0.6112], ["Ga", 0.3346, 0.6684, 0.6132], ["Ga", 0.3317, 0.165, 0.6155], ["Ga", 0.5042, 0.5032, 0.6109], ["Ga", 0.6682, 0.8322, 0.6133], ["Ga", 0.5012, 0.001, 0.6113], ["Ga", 0.6777, 0.337, 0.6153], ["Ga", 0.8293, 0.6597, 0.6127], ["Ga", 0.8313, 0.1575, 0.6131], ["N", 0.1666, 0.6628, 0.5996], ["N", 0.3296, 0.9983, 0.5998], ["N", 0.1693, 0.1669, 0.5998], ["N", 0.3351, 0.5025, 0.5982], ["N", 0.5019, 0.8327, 0.5995], ["N", 0.5037, 0.3315, 0.6016], ["N", 0.669, 0.6689, 0.5977], ["N", 0.8376, 0.9944, 0.5995], ["N", 0.6699, 0.1683, 0.5991], ["N", 0.8389, 0.4989, 0.5992], ["N", 0.9993, 0.8311, 0.6013], ["N", 0.9978, 0.3278, 0.5993], ["Ga", 0.1663, 0.6659, 0.5571], ["Ga", 0.3322, 1.0, 0.5572], ["Ga", 0.167, 0.1661, 0.5571], ["Ga", 0.3335, 0.5008, 0.5562], ["Ga", 0.5004, 0.8328, 0.5568], ["Ga", 0.5007, 0.3322, 0.5578], ["Ga", 0.6674, 0.6678, 0.5561], ["Ga", 0.8343, 0.9991, 0.5571], ["Ga", 0.6678, 0.1678, 0.5569], ["Ga", 0.8341, 0.4995, 0.557], ["Ga", 0.9997, 0.8334, 0.5578], ["Ga", 0.9992, 0.3328, 0.5569], ["N", 0.0, 0.5, 0.5429], ["N", 0.1667, 0.8333, 0.5429], ["N", 0.0, 0.0, 0.5429], ["N", 0.1667, 0.3333, 0.5429], ["N", 0.3333, 0.6667, 0.5429], ["N", 0.3333, 0.1667, 0.5429], ["N", 0.5, 0.5, 0.5429], ["N", 0.6667, 0.8333, 0.5429], ["N", 0.5, 0.0, 0.5429], ["N", 0.6667, 0.3333, 0.5429], ["N", 0.8333, 0.6667, 0.5429], ["N", 0.8333, 0.1667, 0.5429], ["Ga", 0.0, 0.5, 0.5], ["Ga", 0.1667, 0.8333, 0.5], ["Ga", 0.0, 0.0, 0.5], ["Ga", 0.1667, 0.3333, 0.5], ["Ga", 0.3333, 0.6667, 0.5], ["Ga", 0.3333, 0.1667, 0.5], ["Ga", 0.5, 0.5, 0.5], ["Ga", 0.6667, 0.8333, 0.5], ["Ga", 0.5, 0.0, 0.5], ["Ga", 0.6667, 0.3333, 0.5], ["Ga", 0.8333, 0.6667, 0.5], ["Ga", 0.8333, 0.1667, 0.5], ["N", 0.1667, 0.6667, 0.486], ["N", 0.3333, 1.0, 0.486], ["N", 0.1667, 0.1667, 0.486], ["N", 0.3333, 0.5, 0.486], ["N", 0.5, 0.8333, 0.486], ["N", 0.5, 0.3333, 0.486], ["N", 0.6667, 0.6667, 0.486], ["N", 0.8333, 1.0, 0.486], ["N", 0.6667, 0.1667, 0.486], ["N", 0.8333, 0.5, 0.486], ["N", 0.0, 0.8333, 0.486], ["N", 1.0, 0.3333, 0.486], ["Ga", 0.1667, 0.6667, 0.4432], ["Ga", 0.3333, 1.0, 0.4432], ["Ga", 0.1667, 0.1667, 0.4432], ["Ga", 0.3333, 0.5, 0.4432], ["Ga", 0.5, 0.8333, 0.4432], ["Ga", 0.5, 0.3333, 0.4432], ["Ga", 0.6667, 0.6667, 0.4432], ["Ga", 0.8333, 1.0, 0.4432], ["Ga", 0.6667, 0.1667, 0.4432], ["Ga", 0.8333, 0.5, 0.4432], ["Ga", 0.0, 0.8333, 0.4432], ["Ga", 1.0, 0.3333, 0.4432], ["N", 0.0, 0.5, 0.4292], ["N", 0.1667, 0.8333, 0.4292], ["N", 0.0, 0.0, 0.4292], ["N", 0.1667, 0.3333, 0.4292], ["N", 0.3333, 0.6667, 0.4292], ["N", 0.3333, 0.1667, 0.4292], ["N", 0.5, 0.5, 0.4292], ["N", 0.6667, 0.8333, 0.4292], ["N", 0.5, 0.0, 0.4292], ["N", 0.6667, 0.3333, 0.4292], ["N", 0.8333, 0.6667, 0.4292], ["N", 0.8333, 0.1667, 0.4292], ["Ga", 0.0, 0.5, 0.3864], ["Ga", 0.1667, 0.8333, 0.3864], ["Ga", 0.0, 0.0, 0.3864], ["Ga", 0.1667, 0.3333, 0.3864], ["Ga", 0.3333, 0.6667, 0.3864], ["Ga", 0.3333, 0.1667, 0.3864], ["Ga", 0.5, 0.5, 0.3864], ["Ga", 0.6667, 0.8333, 0.3864], ["Ga", 0.5, 0.0, 0.3864], ["Ga", 0.6667, 0.3333, 0.3864], ["Ga", 0.8333, 0.6667, 0.3864], ["Ga", 0.8333, 0.1667, 0.3864], ["N", 0.1667, 0.6667, 0.3724], ["N", 0.3333, 1.0, 0.3724], ["N", 0.1667, 0.1667, 0.3724], ["N", 0.3333, 0.5, 0.3724], ["N", 0.5, 0.8333, 0.3724], ["N", 0.5, 0.3333, 0.3724], ["N", 0.6667, 0.6667, 0.3724], ["N", 0.8333, 1.0, 0.3724], ["N", 0.6667, 0.1667, 0.3724], ["N", 0.8333, 0.5, 0.3724], ["N", 0.0, 0.8333, 0.3724], ["N", 1.0, 0.3333, 0.3724], ["H", 0.3333, 1.0, 0.3501], ["H", 0.1667, 0.1667, 0.3501], ["H", 0.3333, 0.5, 0.3501], ["H", 0.5, 0.8333, 0.3501], ["H", 0.6667, 0.6667, 0.3501], ["H", 0.6667, 0.1667, 0.3501], ["H", 0.8333, 0.5, 0.3501], ["H", 0.0, 0.8333, 0.3501], ["H", 1.0, 0.3333, 0.3501], ["Ga", 0.9944, 0.4984, 0.9974], ["Ga", 0.1652, 0.8353, 0.0072], ["Ga", 0.9993, 0.0045, 0.999], ["Ga", 0.1683, 0.3356, 0.997], ["Ga", 0.3316, 0.6675, 0.9998], ["Ga", 0.3354, 0.1705, 0.0025], ["Ga", 0.4977, 0.5009, 0.0024], ["Ga", 0.6606, 0.8306, 0.9991], ["Ga", 0.4982, 0.9991, 0.9981], ["Ga", 0.6659, 0.3388, 0.0023], ["Ga", 0.8288, 0.6659, 0.0015], ["Ga", 0.8309, 0.1705, 0.9978], ["N", 0.162, 0.6653, 0.013], ["N", 0.3336, 0.0003, 0.0149], ["N", 0.1658, 0.1705, 0.0136], ["N", 0.3275, 0.4998, 0.0145], ["N", 0.4966, 0.8341, 0.0138], ["N", 0.4992, 0.3364, 0.0161], ["N", 0.6651, 0.6692, 0.0152], ["N", 0.83, 0.0009, 0.0128], ["N", 0.6633, 0.1671, 0.0134], ["N", 0.8362, 0.5031, 0.0153], ["N", 0.9979, 0.8363, 0.0139], ["N", 0.0021, 0.3361, 0.0119], ["Ga", 0.1657, 0.664, 0.0569], ["Ga", 0.3357, 0.0015, 0.0577], ["Ga", 0.1662, 0.168, 0.0564], ["Ga", 0.3317, 0.4991, 0.0567], ["Ga", 0.5001, 0.8337, 0.0563], ["Ga", 0.5005, 0.3344, 0.0578], ["Ga", 0.6663, 0.6675, 0.0571], ["Ga", 0.8324, 0.0003, 0.0557], ["Ga", 0.6665, 0.1662, 0.0561], ["Ga", 0.8343, 0.5003, 0.0571], ["Ga", 0.9979, 0.834, 0.0573], ["Ga", 0.0005, 0.3336, 0.0554], ["N", 0.0, 0.5, 0.0708], ["N", 0.1667, 0.8333, 0.0708], ["N", 0.0, 0.0, 0.0708], ["N", 0.1667, 0.3333, 0.0708], ["N", 0.3333, 0.6667, 0.0708], ["N", 0.3333, 0.1667, 0.0708], ["N", 0.5, 0.5, 0.0708], ["N", 0.6667, 0.8333, 0.0708], ["N", 0.5, 0.0, 0.0708], ["N", 0.6667, 0.3333, 0.0708], ["N", 0.8333, 0.6667, 0.0708], ["N", 0.8333, 0.1667, 0.0708], ["Ga", 0.0, 0.5, 0.1136], ["Ga", 0.1667, 0.8333, 0.1136], ["Ga", 0.0, 0.0, 0.1136], ["Ga", 0.1667, 0.3333, 0.1136], ["Ga", 0.3333, 0.6667, 0.1136], ["Ga", 0.3333, 0.1667, 0.1136], ["Ga", 0.5, 0.5, 0.1136], ["Ga", 0.6667, 0.8333, 0.1136], ["Ga", 0.5, 0.0, 0.1136], ["Ga", 0.6667, 0.3333, 0.1136], ["Ga", 0.8333, 0.6667, 0.1136], ["Ga", 0.8333, 0.1667, 0.1136], ["N", 0.1667, 0.6667, 0.1276], ["N", 0.3333, 1.0, 0.1276], ["N", 0.1667, 0.1667, 0.1276], ["N", 0.3333, 0.5, 0.1276], ["N", 0.5, 0.8333, 0.1276], ["N", 0.5, 0.3333, 0.1276], ["N", 0.6667, 0.6667, 0.1276], ["N", 0.8333, 1.0, 0.1276], ["N", 0.6667, 0.1667, 0.1276], ["N", 0.8333, 0.5, 0.1276], ["N", 0.0, 0.8333, 0.1276], ["N", 1.0, 0.3333, 0.1276], ["Ga", 0.1667, 0.6667, 0.1704], ["Ga", 0.3333, 1.0, 0.1704], ["Ga", 0.1667, 0.1667, 0.1704], ["Ga", 0.3333, 0.5, 0.1704], ["Ga", 0.5, 0.8333, 0.1704], ["Ga", 0.5, 0.3333, 0.1704], ["Ga", 0.6667, 0.6667, 0.1704], ["Ga", 0.8333, 1.0, 0.1704], ["Ga", 0.6667, 0.1667, 0.1704], ["Ga", 0.8333, 0.5, 0.1704], ["Ga", 0.0, 0.8333, 0.1704], ["Ga", 1.0, 0.3333, 0.1704], ["N", 0.0, 0.5, 0.1844], ["N", 0.1667, 0.8333, 0.1844], ["N", 0.0, 0.0, 0.1844], ["N", 0.1667, 0.3333, 0.1844], ["N", 0.3333, 0.6667, 0.1844], ["N", 0.3333, 0.1667, 0.1844], ["N", 0.5, 0.5, 0.1844], ["N", 0.6667, 0.8333, 0.1844], ["N", 0.5, 0.0, 0.1844], ["N", 0.6667, 0.3333, 0.1844], ["N", 0.8333, 0.6667, 0.1844], ["N", 0.8333, 0.1667, 0.1844], ["Ga", 0.0, 0.5, 0.2272], ["Ga", 0.1667, 0.8333, 0.2272], ["Ga", 0.0, 0.0, 0.2272], ["Ga", 0.1667, 0.3333, 0.2272], ["Ga", 0.3333, 0.6667, 0.2272], ["Ga", 0.3333, 0.1667, 0.2272], ["Ga", 0.5, 0.5, 0.2272], ["Ga", 0.6667, 0.8333, 0.2272], ["Ga", 0.5, 0.0, 0.2272], ["Ga", 0.6667, 0.3333, 0.2272], ["Ga", 0.8333, 0.6667, 0.2272], ["Ga", 0.8333, 0.1667, 0.2272], ["N", 0.1667, 0.6667, 0.2412], ["N", 0.3333, 1.0, 0.2412], ["N", 0.1667, 0.1667, 0.2412], ["N", 0.3333, 0.5, 0.2412], ["N", 0.5, 0.8333, 0.2412], ["N", 0.5, 0.3333, 0.2412], ["N", 0.6667, 0.6667, 0.2412], ["N", 0.8333, 1.0, 0.2412], ["N", 0.6667, 0.1667, 0.2412], ["N", 0.8333, 0.5, 0.2412], ["N", 0.0, 0.8333, 0.2412], ["N", 1.0, 0.3333, 0.2412], ["H", 0.3333, 1.0, 0.2635], ["H", 0.1667, 0.1667, 0.2635], ["H", 0.3333, 0.5, 0.2635], ["H", 0.5, 0.8333, 0.2635], ["H", 0.6667, 0.6667, 0.2635], ["H", 0.6667, 0.1667, 0.2635], ["H", 0.8333, 0.5, 0.2635], ["H", 0.0, 0.8333, 0.2635], ["H", 1.0, 0.3333, 0.2635], ["O", 0.018, 0.4729, 0.8849], ["Lu", 0.1665, 0.2299, 0.686], ["Lu", 0.312, 0.858, 0.7453], ["Lu", 0.1357, 0.0983, 0.7568], ["Lu", 0.7613, 0.5042, 0.6901], ["O", 0.1488, 0.7243, 0.7765], ["O", 0.5285, 0.8441, 0.8381], ["O", 0.7377, 0.3197, 0.9129], ["Lu", 0.1978, 0.1493, 0.9348], ["O", 0.9026, 0.9202, 0.8513], ["O", 0.001, 0.4781, 0.6547], ["Lu", 0.7517, 0.9456, 0.7557], ["O", 0.6208, 0.6727, 0.8581], ["O", 0.669, 0.3668, 0.9633], ["Lu", 0.9279, 0.7851, 0.8848], ["Al", 0.222, 0.2107, 0.8252], ["Lu", 0.6081, 0.2057, 0.7449], ["O", 0.2811, 0.2491, 0.7897], ["O", 0.0985, 0.7734, 0.865], ["Lu", 0.6519, 0.6433, 0.933], ["O", 0.7374, 0.4101, 0.7681], ["O", 0.6491, 0.8224, 0.9588], ["O", 0.4834, 0.9917, 0.9579], ["O", 0.4314, 0.5987, 0.9122], ["O", 0.4396, 0.7938, 0.7732], ["Al", 0.6642, 0.668, 0.6693], ["O", 0.9268, 0.4742, 0.7102], ["O", 0.4853, 0.5171, 0.9635], ["O", 0.1909, 0.05, 0.8394], ["O", 0.8233, 0.1192, 0.652], ["O", 0.8296, 0.5865, 0.9087], ["Lu", 0.8927, 0.2213, 0.7953], ["O", 0.2906, 0.2209, 0.7216], ["Lu", 0.4694, 0.6541, 0.7338], ["O", 0.9743, 0.171, 0.9062], ["O", 0.9728, 0.1855, 0.7013], ["O", 0.5726, 0.3301, 0.7098], ["O", 0.0337, 0.1648, 0.8234], ["Lu", 0.277, 0.9896, 0.8758], ["O", 0.0307, 0.9259, 0.7912], ["Lu", 0.5287, 0.188, 0.9369], ["O", 0.8155, 0.6503, 0.9619], ["Lu", 0.4667, 0.4743, 0.8726], ["Al", 0.0644, 0.5953, 0.8581], ["Al", 0.9345, 0.9802, 0.8132], ["O", 0.3703, 0.1468, 0.9068], ["O", 0.7578, 0.5994, 0.6494], ["O", 0.8342, 0.1779, 0.9581], ["O", 0.3452, 0.9277, 0.8313], ["Lu", 0.6958, 0.8826, 0.869], ["O", 0.0119, 0.0175, 0.9592], ["O", 0.3618, 0.8498, 0.889], ["Lu", 0.2399, 0.5935, 0.7933], ["Lu", 0.8228, 0.0016, 0.9358], ["O", 0.8459, 0.6545, 0.7442], ["O", 0.669, 0.8219, 0.6548], ["O", 0.2264, 0.6432, 0.8398], ["Al", 0.3448, 0.5157, 0.6644], ["O", 0.328, 0.6619, 0.6551], ["O", 0.7859, 0.8263, 0.9069], ["O", 0.3933, 0.5224, 0.8113], ["O", 0.2644, 0.3021, 0.8589], ["Lu", 0.5417, 0.0043, 0.8033], ["Lu", 0.514, 0.9011, 0.6867], ["Al", 0.3447, 0.5179, 0.9457], ["Lu", 0.8643, 0.2798, 0.6822], ["O", 0.6288, 0.4075, 0.8573], ["O", 0.4973, 0.0045, 0.6504], ["O", 0.3442, 0.7312, 0.7121], ["O", 0.7016, 0.3317, 0.6562], ["O", 0.9585, 0.1067, 0.7662], ["O", 0.1975, 0.3496, 0.9545], ["Lu", 0.7453, 0.4244, 0.8191], ["Lu", 0.1226, 0.8257, 0.8161], ["O", 0.7147, 0.2089, 0.8188], ["O", 0.5042, 0.4496, 0.7541], ["O", 0.3739, 0.9913, 0.7043], ["O", 0.1548, 0.8019, 0.6544], ["O", 0.7607, 0.9364, 0.8054], ["Lu", 0.8522, 0.9755, 0.6821], ["Lu", 0.183, 0.9597, 0.6831], ["O", 0.6868, 0.5723, 0.8033], ["O", 0.8387, 0.7631, 0.6902], ["O", 0.6502, 0.9656, 0.906], ["O", 0.7049, 0.1024, 0.7665], ["Al", 0.9462, 0.7884, 0.7201], ["O", 0.3225, 0.1564, 0.6571], ["Lu", 0.1436, 0.6426, 0.6826], ["O", 0.9661, 0.4931, 0.957], ["Al", 0.4513, 0.3912, 0.7166], ["O", 0.0954, 0.9864, 0.8992], ["O", 0.5595, 0.4396, 0.9103], ["O", 0.3343, 0.4541, 0.7002], ["Al", 0.3661, 0.8029, 0.8525], ["O", 0.9522, 0.5833, 0.8286], ["Al", 0.3709, 0.4239, 0.7793], ["Lu", 0.9436, 0.3405, 0.9209], ["O", 0.2928, 0.4985, 0.7586], ["O", 0.0385, 0.0239, 0.6567], ["O", 0.6586, 0.8738, 0.7132], ["Al", 0.6873, 0.5695, 0.765], ["O", 0.0226, 0.4295, 0.7837], ["O", 0.4315, 0.052, 0.7686], ["O", 0.6604, 0.138, 0.7033], ["O", 0.0365, 0.9717, 0.7186], ["Al", 0.8197, 0.5057, 0.9452], ["Lu", 0.9577, 0.5405, 0.7551], ["Lu", 0.5117, 0.1732, 0.676], ["O", 0.6489, 0.7175, 0.7634], ["Al", 0.6944, 0.4269, 0.8922], ["O", 0.0966, 0.7679, 0.7146], ["Lu", 0.0589, 0.1231, 0.871], ["Lu", 0.4622, 0.8275, 0.9276], ["O", 0.3228, 0.6556, 0.9598], ["Lu", 0.5966, 0.7034, 0.8115], ["O", 0.5949, 0.5678, 0.7027], ["O", 0.5003, 0.5426, 0.6499], ["O", 0.3501, 0.1664, 0.9634], ["O", 0.1986, 0.3654, 0.6507]]}, "definitions": "The barrier for holes is the channel's valence edge less the insulator's, and that for electrons is the insulator's conduction edge less the channel's. By our own rule, the glass's valence edge passes over one filled level for every 20 anions, which in oxides usually puts it 0.2 to 0.7 eV under the highest, and with nitrogen can put it further. Its conduction edge passes over up to as many empty levels that are spread over fewer than ten atoms.", "run_times": ["r²SCAN and HSE06 on the channel's crystal (4 atoms): 11 s on 16 vCPUs (Intel Xeon).", "melt, quench and vibrations of the glass with PET-MAD, 6 runs (100 atoms): 756 to 827 s each on 4 vCPUs (Intel Xeon).", "r²SCAN relaxation of the glass in the DFT code, 6 runs (100 atoms): 204 to 992 s each on 16 vCPUs (AMD EPYC, Intel Xeon).", "levels of the glass in the DFT code, once with HSE06 and twice with dielectric-dependent PBE0, 6 runs (100 atoms): 397 to 577 s each on 16 vCPUs (AMD EPYC).", "melt and quench of the insulator on the channel with PET-MAD, 10 runs (287 atoms): 1,180 to 1,779 s each on 16 vCPUs (AMD EPYC).", "r²SCAN relaxation of the stack in the DFT code, 10 runs (377 atoms): 473 to 991 s each on 16 vCPUs (Intel Xeon)."]}